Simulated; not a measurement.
{"formula": "Rb3AgSi4", "space_group": "Pmmn", "property": "refractive index and optical absorption", "method": {"name": "r²SCAN by independent particles, moved to HSE06's gap, without excitons, local fields, phonons or spin–orbit coupling", "program": "dft", "known_error": "In our tests on 54 crystals with direct gaps over 1.2 eV, it missed the refractive index measured below the gap by 3% on average, while Abbe numbers were about a quarter too high, and absorption near the edge was often only half the measured."}, "notes": ["The onsets share the error of HSE06's gap. In our tests on 80 compounds of Cu or Ag, HSE06 missed the measured gap by 0.35 eV on average, and was usually too narrow.", "Coordinates of k are in the reciprocal axes of the conventional cell.", "The remaining notes are on the crystal's structure and ground state.", "In an intermetallic compound, boride, carbide or silicide of a transition metal, the gap in r²SCAN can be too wide as well as too narrow."], "caution": "Some of these results are doubtful; see the notes after them.", "values": {"refractive_index_at_long_wavelengths": 2.72, "electronic_permittivity": 7.44, "refractive_index_at_589_nm": 3.52, "refractive_index_at_589_nm_by_polarisation": {"along a": 3.08, "along b": 3.01, "along c": 4.47}, "birefringence_at_long_wavelengths": 0.506, "birefringence_at_589_nm": 1.467, "abbe_number": null, "onset_of_direct_absorption_at_1_per_μm_eV": 1.94, "onset_above_band_gap_eV": 0.22, "onset_of_direct_absorption_at_10_per_μm_eV": 2.1, "direct_absorption_at_589_nm_per_μm": 10, "efficiency_of_an_ideal_solar_cell_0.5_μm_thick_by_direct_absorption_percent": 20.6}, "structure": {"origin_choice": 2, "cell": {"a": 6.913, "b": 12.326, "c": 6.055}, "sites": [["Rb", "2a", 0.25, 0.25, 0.072], ["Rb", "4e", 0.25, 0.0186, 0.6622], ["Ag", "2b", 0.25, 0.75, 0.807], ["Si", "4e", 0.25, 0.6464, 0.1752], ["Si", "4f", 0.5674, 0.25, 0.5649]], "relaxed_in": "r²SCAN", "starting_structure": "a calculated one, made by putting other elements into a structure from the Materials Project or the Crystallography Open Database and relaxing it with the learned potential PET-OMat"}, "ground_state": {"method": "r²SCAN", "program": "dft", "energy_above_hull_meV_per_atom": 0, "magnetic_order": "none"}, "notes_on_the_results": {"notes": ["Every transition is moved up by 0.32 eV, which makes the least direct gap 1.94 eV, as in HSE06. The band gap in HSE06 is 1.72 eV, and without phonons nothing is absorbed between the two.", "The transition across r²SCAN's least direct gap, at a point near k = (0.39, 0.46, 0), is allowed: its Kane energy 2|p|²/m is 2.04 eV, as a mean over polarisations (0.36 along a, 0.03 along b and 5.7 along c). Several states lie at each end, and the Kane energy is summed over those at one end.", "Some polarisation reaches 1 per μm at 1.94 eV, and at 2.07 eV all of them do, a spread of 0.12 eV. By axis, it is first reached at 1.97 eV along a, 2.07 eV along b and 1.94 eV along c.", "Up to 9 eV, the mean ε₂, smoothed by 0.1 eV, has a peak of 13 at 3.5 eV.", "Light of 589 nm lies above the direct gap, so the index there is the real part of a complex one, which we haven't tested and which can change fast with the wavelength. The mean index rises by 0.1742 from 656 to 486 nm, for an Abbe number of 14.4, which doesn't count, since the crystal absorbs at or near those wavelengths.", "The mean indices, the absorption, its onsets and the efficiency are from n and k averaged over the three principal polarisations, whose permittivities are the eigenvalues of the complex tensor. The electronic permittivity is the mean of those eigenvalues in the static limit, and so needn't be the mean index squared. At 589 nm the three polarisations have indices of 3.01, 3.08 and 4.47, and coefficients 4πk/λ of 1.7, 2.2 and 26 per μm. Where the polarisations differ much, a real film or powder can be far from their mean, depending on its grains' size and orientation.", "Sunlight (AM1.5G) offers 21.9 mA/cm² above the band gap of 1.72 eV, of which a film 500 nm thick on a mirror, with no reflection at its front, absorbs 15.8 by direct transitions. With only the radiative loss of a perfect absorber with that gap, a film's efficiency would be 20.6%."]}, "run_times": {"this_property": ["HSE06 single point with band energies (16 atoms, 32 k-points, bands at 4 k-points): 15 s on 32 vCPUs (AMD EPYC).", "r²SCAN single point with independent-particle optics (16 atoms, 36 k-points, 18-point k-mesh for the optics, 152 bands, k·p interpolation between the k-points): 98 s on 4 vCPUs (Intel Xeon).", "r²SCAN single point with independent-particle optics (16 atoms, 36 k-points, 1 k-point for the optics, 32 empty bands): 33 s on 4 vCPUs (Intel Xeon).", "Together these used 17 vCPU-minutes."]}}